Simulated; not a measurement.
{"formula": "GaMoSbO6", "space_group": "P4_2nm", "property": "a calculation that gave no result", "of": {"calculation": "magnetocrystalline anisotropy", "settings": {"functional": "r2SCAN", "self-consistent": false}}, "method": {"name": "magnetocrystalline anisotropy, for the crystal as relaxed in r²SCAN", "program": "dft"}, "notes": ["The remaining notes are on the crystal's structure and ground state.", "r²SCAN can choose the wrong magnetic order, or give one to a crystal that really has none."], "caution": "The crystal's structure or ground state is in some doubt; see the notes after the results.", "structure": {"cell": {"a": 4.621, "c": 9.297}, "sites": [["Ga", "2a", 0, 0, 0], ["Mo", "2a", 0, 0, 0.3324], ["Sb", "2a", 0, 0, 0.6658], ["O", "4c", 0.194, 0.194, 0.8331], ["O", "4c", 0.1958, 0.1958, 0.1629], ["O", "4c", 0.1976, 0.1976, 0.5016]], "relaxed_in": "r²SCAN", "starting_structure": "a calculated one from the Alexandria database"}, "ground_state": {"method": "r²SCAN", "program": "dft", "energy_above_hull_meV_per_atom": 60, "magnetic_order": "antiferromagnetic"}, "notes_on_the_results": {"notes": ["The anisotropy is not settled, since second variation couldn't be solved, and self-consistent runs alone aren't made for an order of so low a symmetry. The finest k-mesh has 32 points, with a smearing of 0.05 eV.", "The remaining notes are on the crystal's structure and ground state.", "In its magnetic order, a distortion strains the crystal by up to 0.6% and shifts atoms by up to 0.02 Å, which is averaged out in the structure that is given.", "Without a U, the gap in r²SCAN of a compound with moments on an open d shell can be several times too narrow."]}, "run_times": {"this_calculation": ["r²SCAN single point with force-theorem magnetic anisotropy, stopped by an error (36 atoms, 32 k-points, spin-polarised): 2.3 min on 16 vCPUs (AMD EPYC).", "r²SCAN single point (36 atoms, 32 k-points, spin-polarised): 35 s on 16 vCPUs (AMD EPYC).", "pymatgen, Ewald sums of magnetic dipoles: 1 s on 4 vCPUs (AMD EPYC).", "Together these used 46 vCPU-minutes."]}}